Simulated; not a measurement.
{"formula": "KAl3(SO4)2(OH)6", "space_group": "R-3m", "property": "sound speeds, the Debye temperature, and rough estimates of the thermal conductivity", "method": {"name": "Christoffel's equation for sound, starting from the crystal as relaxed in PBE", "program": "dft", "run_in": "PBE", "by_quantity": ["Debye temperature, longitudinal speed of sound, transverse speed of sound: PBE, from the elastic constants"], "in_general": "The elastic constants, from strained cells in the ground state's own method, give the speeds and the Debye temperature. Cahill's model gives the conductivity of a glass, and Slack's formula a rough one for the crystal, with no scattering calculated and the anharmonicity guessed from Poisson's ratio. In our test on 51 measured crystals, with r²SCAN's elastic constants, Slack's was typically off by a factor of 2.6, either way. The ground state's own program gives the stresses. Our own scripts fit the elastic constants to them, and apply the published formulas."}, "values": {"longitudinal_sound_speed_of_a_polycrystal_in_km/s": 6.31, "shear_sound_speed_of_a_polycrystal_in_km/s": 3.97, "Debye_mean_of_the_sound_speeds_in_km/s": 4.24, "highest_sound_speed_in_any_direction_in_km/s": 7.78, "lowest_sound_speed_in_any_direction_in_km/s": 3.49, "acoustic_impedance_of_a_polycrystal_in_MRayl": 17.0, "Debye_temperature_from_the_elastic_constants_in_K": 589, "least_lattice_thermal_conductivity_at_300_K_by_Cahill's_model_in_W/(m_K)": 1.39, "lattice_thermal_conductivity_at_300_K_by_Slack's_formula_in_W/(m_K)": 6.3}, "structure": {"cell": {"a": 7.074, "c": 17.734}, "sites": [["K", "3a", 0, 0, 0], ["Al", "9d", 0.5, 0, 0.5], ["H", "18h", 0.1382, 0.8618, 0.5542], ["S", "6c", 0, 0, 0.301], ["O", "6c", 0, 0, 0.3839], ["O", "18h", 0.1152, 0.8848, 0.7281], ["O", "18h", 0.1261, 0.8739, 0.1402]], "relaxed_in": "PBE", "starting_structure": "a measured one from the Crystallography Open Database"}, "notes_on_the_results": {"notes": ["Sound, from the elastic constants by the DFT code's PBE: in a polycrystal 6.31 km/s lengthwise and 3.97 in shear, from a bulk modulus of 50.5 GPa, a shear modulus of 42.4 GPa and a density of 2.68 g/cm³. Its acoustic impedance is 17.0 MRayl.", "The three waves' speeds in km/s are 7.77, 4.78 and 3.49 along a; 4.48, 3.49 and 3.49 along c. Over all directions they range from 3.49 to 7.78.", "Debye temperature: 589 K, from a mean speed of 4.24 km/s, which is over the single crystal's directions and weights the slowest waves most.", "Cahill's model gives 1.39 W/(m K) at 300 K for the conductivity that its lattice would have as a glass, which is roughly the least that it could have.", "Slack's formula gives 6.3 W/(m K) at 300 K, for 26 atoms in the primitive cell and a Grüneisen parameter of 1.18, which is only guessed from Poisson's ratio, 0.17. No scattering of phonons was calculated."]}, "run_times": {"this_calculation": ["PBE relaxation in a fixed cell for the elastic constants, 4 runs (26 atoms, 4×4×4 k-mesh): from 10 s to 16 s (both of those: 6 steps) on 16 vCPUs (AMD EPYC), summing to 53 s.", "PBE relaxation in a fixed cell for the elastic constants (26 atoms, 4×4×4 k-mesh, 1 step): 7 s on 4 vCPUs (AMD EPYC).", "Together these used 15 vCPU-minutes."]}}